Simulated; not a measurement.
{"formula": "SrY2Si3O10", "space_group": "P-1", "property": "Bader charges", "method": {"name": "r²SCAN, with Bader's analysis of the density", "program": "our DFT code", "known_error": "In our tests on over 100 crystals, our DFT code's and VASP's mean charges of an element differed by 0.01 e in the median, and by about 0.3 e at most, in perchlorates, where our DFT code's match a calculation with all the electrons."}, "notes": ["Sites are numbered by element in the order of the structure's list, and are given only where an element's atoms differ by 0.05 e or more.", "A Bader charge is not an oxidation state: in a salt it's usually smaller, and in an alloy it also counts how the atoms share the space.", "Our own script averages the atoms' charges, and gives any maximum of the density on a bond between two like atoms of a non-metal or metalloid to those atoms.", "The remaining notes are on the crystal's structure and ground state.", "The gap in r²SCAN is typically 20 to 30% too narrow, by our tests."], "values": {"mean_charges_e": {"Sr": 1.67, "Y": 2.31, "Si": 3.32, "O": -1.62}, "charges_of_unlike_sites_e": {"O1": -1.61, "O2": -1.6, "O3": -1.7, "O4": -1.7, "O5": -1.61, "O6": -1.6, "O7": -1.61, "O8": -1.61, "O9": -1.59, "O10": -1.6}, "mean_basin_volumes_Å3": {"Sr": 16.4, "Y": 12.6, "Si": 2.8, "O": 15.6}}, "structure": {"cell": {"a": 6.763, "b": 6.9, "c": 9.283, "alpha": 72.31, "beta": 86.37, "gamma": 88.04}, "sites": [["Sr", "2i", 0.0978, 0.4056, 0.318], ["Y", "2i", 0.3406, 0.2371, 0.6903], ["Y", "2i", 0.361, 0.7459, 0.9927], ["Si", "2i", 0.1651, 0.8584, 0.3319], ["Si", "2i", 0.1726, 0.2273, 0.0412], ["Si", "2i", 0.3789, 0.755, 0.6273], ["O", "2i", 0.0303, 0.2781, 0.6181], ["O", "2i", 0.0329, 0.7088, 0.037], ["O", "2i", 0.1154, 0.0856, 0.2195], ["O", "2i", 0.2396, 0.886, 0.4883], ["O", "2i", 0.2696, 0.5446, 0.7167], ["O", "2i", 0.3184, 0.3994, 0.0656], ["O", "2i", 0.3226, 0.1029, 0.9545], ["O", "2i", 0.3308, 0.7427, 0.2506], ["O", "2i", 0.386, 0.8944, 0.7405], ["O", "2i", 0.4117, 0.2928, 0.4483]], "relaxed_in": "r²SCAN", "starting_structure": "a measured one from the Crystallography Open Database"}, "ground_state": {"method": "r²SCAN", "program": "our DFT code", "energy_above_hull_meV_per_atom": 0, "magnetic_order": "none"}, "run_times": {"this_property": ["Our DFT code, r²SCAN single point with Bader charges (32 atoms, 120 k-points): 37 s on 16 vCPUs (AMD EPYC)."]}}